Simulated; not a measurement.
{"formula": "Ti4CN3", "space_group": "Pm-3m", "property": "dilute substitutional solute", "of": {"solute": "Cu"}, "method": {"name": "r²SCAN supercell, relaxed in a fixed cell and corrected for its strain", "program": "dft", "known_error": "In pure non-magnetic metals, plain r²SCAN missed 22 measured heats of solution by 0.13 eV on average and up to 0.5, 32 changes of volume by 0.6 Å³ and up to 3.8, with transition metals' the worst, and 18 bindings with a vacancy by 0.07 eV and up to 0.2, and all three heats at saturation were 0.3 to 0.7 eV too high; no compound was checked."}, "notes": ["One atom of Cu took the place of one of Ti or C or N in a supercell of 72 atoms that repeats every 9.5 Å, and the atoms were relaxed in the fixed cell. Each of four unlike sites was calculated.", "No site between the atoms was calculated. Each relaxation kept its starting symmetry, so a lower form with less would have been missed. Zero-point motion and the entropy of vibrations are left out.", "An element's sites are numbered in the order in which the structure lists them."], "structure": {"cell": {"a": 4.254}, "sites": [["Ti", "1a", 0, 0, 0], ["Ti", "3c", 0, 0.5, 0.5], ["C", "1b", 0.5, 0.5, 0.5], ["N", "3d", 0.5, 0, 0]], "relaxed_in": "r²SCAN", "starting_structure": "an ordered model of a disordered alloy, made by putting other elements into a structure from the Materials Project or the Crystallography Open Database and relaxing it with the learned potential PET-OMat"}, "values": {"replaces": "Ti", "site": ["Ti", "1a", 0, 0, 0], "heat_of_solution_from_its_element_eV": 2.48, "chemical_potential_of_the_replaced_atom_for_that_heat_from_its_element_eV": -2.13, "heat_of_solution_at_saturation_eV": 2.48, "change_of_volume_Å3_per_solute_atom": 0.7}, "ground_state": {"method": "r²SCAN", "program": "dft", "energy_above_hull_meV_per_atom": 5, "magnetic_order": "none"}, "notes_on_the_results": {"notes": ["Its heat of solution on Ti1 is 2.48 eV, counted from fcc Cu (space group Fm-3m). That is for the growth of the host that favours the solute most, with a chemical potential, counted from the element at 0 K, of −2.13 eV for Ti, in equilibrium with elemental C and solid Ti₆CN₅ from Alexandria. It would be 2.88 eV on C, 3.00 eV on Ti2 and 3.28 eV on N, in the growth that favours each. So those differences aren't site preferences. In a growth in which the host is poorest in Ti, the Cu prefers the site of Ti1 to that of C by 1.60 eV. In a growth in which the host is poorest in C, the Cu prefers the site of C to that of N by 0.40 eV. In a growth in which the host is poorest in N, the Cu prefers the site of C to that of N by 0.40 eV. None of the compounds of Cu that were calculated would form first in that growth, so the heat at saturation is the same. The higher that is, the less dissolves.", "Relaxing moves the nearest atoms: 6 N by 0.08 Å outwards on average. By the cell's stress and the host's bulk modulus, each atom of Cu would swell the crystal by 0.7 Å³, or 7% of a mean atom's volume. The Cu has next to no moment."]}, "run_times": {"this_property": ["Choice of a supercell: 2 s on 16 vCPUs (AMD EPYC).", "r²SCAN single point, 11 runs: from 17 s (72 atoms, 3×3×3 k-mesh, spin-polarised) to 3.3 min (72 atoms, 6×6×6 k-mesh) on 16 vCPUs (AMD EPYC), summing to 12 min.", "r²SCAN relaxation in a fixed cell, 8 runs (72 atoms, 3×3×3 k-mesh): from 22 s (5 steps) to 51 s (7 steps) on 16 vCPUs (AMD EPYC), summing to 4.5 min.", "Together these used 4.5 vCPU-hours.", "Its runs, timed or not, include those on the perfect crystal, but not any shared ones behind its elements' energies and its competing phases."]}}